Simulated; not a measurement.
{"formula": "LuVO4", "space_group": "I4_1/amd", "property": "relaxed structure and ground state", "method": {"name": "PBE0", "program": "dft", "in_general": "The crystal is relaxed with density functional theory in a plane-wave PAW code, using PBE0, a hybrid functional with a quarter of exact exchange, with spin. DFT starts from a learned potential's guess (PET-MAD or PET-OMat) where that lies near the starting structure, and from the starting structure too where the guess goes far. A few collinear magnetic orders are tried wherever a moment survives, and the relaxation keeps the starting symmetry unless such an order lowers it. All this is at 0 K, for perfectly ordered crystals, without zero-point energy, spin–orbit coupling, a Hubbard U or long-range dispersion forces. Here r²SCAN relaxes each crystal first and searches its magnetic orders. PBE0 then relaxes it again on a coarser k-mesh, and its energy is corrected to the usual mesh by the change that r²SCAN shows between the two. In HSE06, where we tested it, that leaves an error of about 2 meV per atom in an insulator, and up to 20 in a metal. Where both functionals give a crystal no moments and a gap of over 0.15 eV, and r²SCAN shows that the coarser mesh displaces its structure, that is corrected in the same way."}, "values": {"volume_Å3_per_atom": 12.8, "density_g_per_cm3": 6.27, "band_gap_eV": 5.36, "least_direct_gap_eV": 5.36, "magnetic_order": "none"}, "structure": {"origin_choice": 2, "cell": {"a": 7.035, "c": 6.209}, "sites": [["Lu", "4a", 0, 0.75, 0.125], ["V", "4b", 0, 0.25, 0.375], ["O", "16h", 0, 0.0647, 0.2009]], "relaxed_in": "PBE0", "starting_structure": "a measured one from the Crystallography Open Database", "before_relaxation": {"space_group": "I4_1/amd", "origin_choice": 2, "cell": {"a": 7.023, "c": 6.23}, "sites": [["Lu", "4a", 0, 0.75, 0.125], ["V", "4b", 0, 0.25, 0.375], ["O", "16h", 0, 0.0638, 0.2039]]}}, "measured": ["Measured at 298 K: a = 7.023 Å and c = 6.230 Å (Patwe et al., American Mineralogist, 2009; COD 9013518). The relaxed volume is the same. In the measured cell, the relaxed fractional coordinates put every atom within 0.02 Å of its measured place."], "notes_on_the_results": {"notes": ["Relaxed LuVO₄: space group I4_1/amd, 12 atoms in the primitive cell, 12.80 Å³ per atom, 6.27 g/cm³", "Neighbours: Lu has 8 O (4 at 2.26 and 4 at 2.41 Å) [distorted LuO₈ triangular dodecahedron]. V has 4 O at 1.69 Å [VO₄ tetrahedron, angles 101 to 114°]. O has 1 V at 1.69 Å and 2 Lu at 2.26 and 2.41 Å. The shortest Lu–V distance is 3.10 Å, Lu–Lu 3.84 Å and V–V 3.84 Å.", "Formation energy: −3.121 eV per atom, from hcp Lu (space group P6_3/mmc, ferromagnetic in the lowest state that our search found in PBE0, unlike the real metal), bcc V (space group Im-3m) and O₂ molecules.", "Magnetism: no moments.", "r²SCAN had relaxed the crystal to 12.75 Å³ per atom.", "Band gap (PBE0): 5.36 eV, direct, at Γ. On this structure r²SCAN's gap is 3.42 eV, and direct."]}, "run_times": {"this_calculation": ["r²SCAN single point, 4 runs (12 atoms): from 7 s (4×4×4 k-mesh, spin-polarised) to 12 s (256 k-points) on 4 vCPUs, summing to 33 s.", "r²SCAN relaxation (12 atoms, 4×4×4 k-mesh, 5 steps): 8 s on 4 vCPUs (AMD EPYC 9R45).", "PBE0 relaxation (12 atoms, 3×3×3 k-mesh, 5 steps): 47 s on 16 vCPUs (Intel Xeon).", "r²SCAN single point with band energies, 2 runs (12 atoms, 4×4×4 k-mesh): 7 s (bands at 4 k-points) and 39 s (bands at 60 k-points) on 4 vCPUs.", "PBE0 single point (12 atoms, 32 k-points): 20 s on 16 vCPUs (Intel Xeon).", "Together these used 24 vCPU-minutes."]}}